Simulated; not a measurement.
{"formula": "CaAl3(BO3)4", "space_group": "R32", "property": "relaxed structure and formation energy", "method": {"name": "r²SCAN", "program": "dft", "known_error": "On oxides and halides in our tests, it missed measured formation enthalpies by 0.07 eV per atom and volumes by 1% on average. Its competing phases and elements may have used one too. Put on one zero, their energies agreed within 0.13 meV per atom in nine of ten, but about one magnetic run in fifty ended in another state."}, "notes": ["A learned potential took the relaxation's first steps, and DFT finished it. No distortion of lower symmetry was looked for, except any that an order of spins or orbitals brings, so the crystal may be unstable against one.", "The hull is built from a list of measured and predicted phases of these elements, in the same method. Most of those were relaxed by a learned potential and then loosely by DFT, which in a few left the potential's cell as it was.", "A label such as B1 counts that element's sites, in the structure's order.", "The formation energy is relative to fcc Ca, fcc Al, α-rhombohedral B and O₂ molecules.", "Our list of phases has no other structure of this formula, so none was compared.", "By the formula's charges, its anions' p bands have holes, which r²SCAN tends to spread too far. A real crystal would probably trap those, on single anions or between two, and so have a wider gap.", "r²SCAN can choose the wrong magnetic order, or give one to a crystal that really has none."], "caution": "Some of these results are doubtful; see the notes after them.", "structure": {"cell": {"a": 9.276, "c": 7.329}, "sites": [["Ca", "3a", 0, 0, 0], ["Al", "9d", 0.5577, 0, 0], ["B", "3b", 0, 0, 0.5], ["B", "9e", 0.4409, 0, 0.5], ["O", "9e", 0.5902, 0, 0.5], ["O", "9e", 0.8518, 0, 0.5], ["O", "18f", 0.0355, 0.2218, 0.1925]], "relaxed_in": "r²SCAN", "before_relaxation": {"source": "a calculated one from the Alexandria database", "space_group": "R32", "cell": {"a": 9.353, "c": 7.423}, "sites": [["Ca", "3a", 0, 0, 0], ["Al", "9d", 0.5572, 0, 0], ["B", "3b", 0, 0, 0.5], ["B", "9e", 0.4412, 0, 0.5], ["O", "9e", 0.5906, 0, 0.5], ["O", "9e", 0.8519, 0, 0.5], ["O", "18f", 0.0348, 0.2212, 0.193]]}}, "values": {"formation_energy_eV_per_atom": -2.889, "energy_above_hull_meV_per_atom": 44, "cohesive_energy_eV_per_atom": 6.47, "band_gap_eV": 0.07, "gap_is_direct": false, "least_direct_gap_eV": 0.1, "density_g_per_cm3": 3.25, "volume_Å3_per_atom": 9.1, "magnetic_order": "ferromagnetic", "kind_of_order_is_decided_in_this_method": false, "net_moment_μB_per_formula_unit": 1.0, "dimensions_of_bonding": 3, "is_polar": false, "nearest_neighbours_Å": {"B–O": 1.36, "Al–O": 1.84, "Ca–O": 2.38}, "neighbours": {"Ca": "6 O at 2.38 Å [distorted CaO₆ trigonal prism; 6 more O at 3.06 Å]", "Al": "6 O (2 at 1.84 and 4 at 1.93 Å) [AlO₆ octahedron, angles 78 to 96°]", "B1 and B2": "3 O at 1.36 to 1.38 Å", "O1 and O2": "1 B at 1.37 to 1.38 Å and 2 Al at 1.93 Å", "O3": "1 B at 1.36 Å, 1 Al at 1.84 Å (B–O–Al 137°) and 1 Ca at 2.38 Å"}, "shortest_distances_of_other_pairs_Å": {"Al–Al": 3.01, "Ca–Al": 3.66}, "lowest_mixture_of_other_formulas": [{"formula": "CaAlB3O7", "space_group": "Cmme", "share_of_atoms": 0.6, "formation_energy_eV_per_atom": -2.957, "structure_is_from": "the Materials Project"}, {"formula": "Al8O5(BO4)(BO3)3", "space_group": "C2/m", "share_of_atoms": 0.375, "formation_energy_eV_per_atom": -3.087}, {"formula": "O2", "space_group": "C2/m", "share_of_atoms": 0.025, "formation_energy_eV_per_atom": -0.028, "structure_is_from": "the Materials Project"}], "energy_above_that_mixture_meV_per_atom": 44}, "notes_on_the_results": {"notes": ["Through its 6 O, Ca shares corners with 6 Al and 6 B. Through its 6 O, Al shares edges with 2 Al, and corners with 2 Ca and 6 B. Through its 3 O, B1 shares corners with 6 Al. Through its 3 O, B2 shares corners with 2 Ca and 4 Al.", "The magnetic order is undecided, since a rougher run with opposed spins, which are slight within the atomic spheres, ended near or below parallel spins and wasn't followed up.", "The band gap is indirect, from a point near k = (0, 0, 0.2) to a point near k = (0, 0, 0.8). Both edges of the gap belong to the minority spin. The least direct gap within one spin lies at the zone-boundary point k = (0, 1, 0.5). Here k is in the reciprocal axes of the conventional cell."]}, "run_times": {"relaxation_and_ground_state": ["The learned potential PET-MAD, first guess at the structure, which DFT may not use (20 atoms): 16 s on 4 vCPUs (AMD EPYC).", "r²SCAN single point, 5 runs (20 atoms): from 8 s (100 k-points, light settings) to 20 s (100 k-points, spin-polarised, light settings) on 4 vCPUs (AMD EPYC), summing to 73 s.", "r²SCAN single point, 8 runs: from 9 s (40 atoms, 50 k-points, spin-polarised, light settings) to 23 s (20 atoms, 540 k-points, spin-polarised) on 16 vCPUs (AMD EPYC), summing to 1.9 min.", "r²SCAN relaxation, 2 runs (20 atoms, 208 k-points): 12 s (4 steps) and 14 s (spin-polarised, 6 steps) on 16 vCPUs (AMD EPYC).", "r²SCAN single point with band energies, 3 runs (20 atoms, 540 k-points, spin-polarised): from 19 s (bands at 24 k-points) to 44 s (bands at 167 k-points) on 16 vCPUs (AMD EPYC), summing to 84 s.", "Together these used 65 vCPU-minutes."]}}